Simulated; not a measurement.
{"property": "adsorption energy", "adsorbate": "TaCl5", "adsorbate_name": "tantalum pentachloride", "adsorbate_formula": "Cl5Ta", "surface": "bare bixbyite Y₂O₃(111)", "series": ["Adsorption of compounds of Ta on bare bixbyite Y₂O₃(111), changing the ligands", "Adsorption of the compounds MCl5 on bare bixbyite Y₂O₃(111), changing the central atom M", "Adsorption of TaCl5 on bare oxides, changing the oxide", "Adsorption of TaCl5 on bixbyite Y₂O₃(111), changing how the surface is ended"], "definition": "The energy of the slab with one adsorbate, less those of the relaxed clean slab and the free adsorbate, so that a negative one means binding. It has no zero-point, thermal or spin–orbit term.", "method": "Plane-wave PAW DFT, with a dipole correction and Gaussian smearing of 0.01 eV, extrapolated to none. r²SCAN+rVV10 relaxed the slabs at a cutoff of 570 eV with the Γ point. rev-vdW-DF2, RPBE-D3, HSE06-D3 and ωB97M-V are self-consistent single points on those structures, at 510 eV (570 for ωB97M-V). D3 is the dftd3 library's, with zero damping for RPBE and Becke–Johnson damping for HSE06. The free adsorbate is in a box, at Γ. The DFT code's cutoffs are the middle of a smooth edge, and its single points have its search for lower electronic states. The slab's runs have no spin, and that with the adsorbate was tested for a magnetic state.", "slab": "The slab was cut from the bulk crystal, with 3 trilayers, of which the lowest is held. Its back is bare and relaxed. Its cell has 72 O and 48 Y, and one adsorbate on one side, which is 0.52 per nm².", "search": "The learned potential PET-MAD with D3 and another learned potential proposed poses from 208 starts and 48 further moves. DFT took a few steps in 7 trials, and went on to relax 4. The search was for the whole molecule, and didn't look for its reactions, whose products may lie much lower. Starts were put in contact, so a barrier may lie between the gas and a structure here.", "known_errors": "Against 25 measured energies of small molecules on bare MgO, TiO₂ and ZnO, r²SCAN+rVV10 passed our check. It missed them by 0.12 eV on average (20% of their mean), always binding too strongly, and changes between like cases by 0.08 eV (23%). The other methods' errors in the energies were 9% in rev-vdW-DF2, 17% in RPBE-D3, 24% in HSE06-D3 and 19% in ωB97M-V. None of those adsorbates had Cl or Ta, so this case counts as unchecked. In 76 adsorptions of molecules on silicon and, less often, its oxide and nitride, mostly weak ones, the mean differences from our values corrected to CCSD(T) were 8% (0.05 eV) for r²SCAN+rVV10, 10% for rev-vdW-DF2, 12% for ωB97M-V, 15% for RPBE-D3 and 17% for HSE06-D3. In 70 random cases, two searches that were at least as thorough as this one differed by over 0.05 eV in five (by up to 1.2 eV, or about 50%), and in a sixth only one of them found a minimum with the molecule whole. So a lower structure is missed in a few per cent or more. In 25 cases, 1.3 to 2 times the area moved the energy by 0.02 eV on average (1%), and 0.19 at most. In 27 cases on nine crystalline faces, a slab half as thick again moved it by 0.01 eV on average (1%) and 0.08 at most, but on rutile TiO₂(110) the thickness moved it by up to 0.3 eV (12%).", "adsorption_energy_eV": {"r²SCAN+rVV10": -4.15, "rev-vdW-DF2": -3.67, "RPBE-D3": -3.52, "HSE06-D3": -4.47, "ωB97M-V": -4.35}, "agreement": "The 5 functionals agree on the sign. They span 0.95 eV, or 23% of r²SCAN+rVV10's value.", "log10_of_the_desorption_rate_per_s": {"about": "Only an estimate, which takes the binding energy for the barrier. Its prefactor of 1e16 per second is assumed, and could be off by two or three powers of ten. Each 0.1 eV of error in the energy is about another, and r²SCAN+rVV10 mostly binds too strongly, so the true rate is probably higher, and may lie outside the range. A reaction may come first.", "150 °C": {"r²SCAN+rVV10": -33, "range_over_the_functionals": [-37, -26]}, "300 °C": {"r²SCAN+rVV10": -20, "range_over_the_functionals": [-23, -15]}}, "in_r²SCAN+rVV10": {"geometry": {"about": "A bond here is a distance within 0.4 Å of the sum of two covalent radii, or 0.3 Å with H.", "binding": "Its Ta is bonded to 1 O of the surface; 1 of its Cl is bonded to 2 Y of the surface; 2 of its Cl are each bonded to 1 Y of the surface.", "bonds_to_the_surface": {"adsorbate Ta (which had bonds to 5 Cl) to surface O (which had bonds to 3 Y)": {"ang": [1.88], "bond_index_ICOBI": [1.14]}, "adsorbate Cl (which had bonds to 1 Ta) to surface Y (which had bonds to 5 O)": {"ang": [2.89, 2.92, 3.12, 3.21], "bond_index_ICOBI": [0.26, 0.25, 0.16, 0.16]}}, "height_of_its_lowest_Cl_over_the_outermost_O_ang": 1.06, "its_most_changed_bonds_free_and_adsorbed_ang": {"Ta–Cl": [[2.267, 2.644], [2.319, 2.429], [2.319, 2.408], [2.267, 2.341]]}, "largest_move_in_the_slab_but_for_H_ang": {"O": 0.55}, "shortest_distance_to_its_periodic_images_ang": 10.5}, "parts_of_the_energy_eV": {"straining_the_slab": 1.67, "straining_the_adsorbate": 1.94, "joining_the_two_in_those_shapes": -7.76}, "rVV10's_term_within_the_whole_eV": -0.56, "bader_charges_e": {"net_on_the_adsorbate's_atoms": -0.43, "at_its_closest_bonds_before_and_after": {"adsorbate Ta (which had bonds to 5 Cl)": [2.56, 2.68], "surface O (which had bonds to 3 Y)": [-1.46, -1.28], "adsorbate Cl (which had bonds to 1 Ta)": [-0.5, -0.74], "surface Y (which had bonds to 5 O)": [2.17, 2.17]}}, "dipole_of_the_free_adsorbate_debye": 0.01, "shift_of_the_vacuum_level_on_adsorption_eV": 0.66, "vibrations": {"about": "Harmonic and unscaled. The slab is fixed but for atoms bonded to the adsorbate (unless 6.5 or more times as heavy as their partner), so some modes are partly the slab's. The zero-point change is with all of it fixed. The adsorbed list has only modes with over 12% of their kinetic energy on the adsorbate, so it may lack the Ta–O stretching against the surface, in which mostly the slab's lighter atom moves. Modes against the surface are rough, and those under 100 cm⁻¹ aren't listed.", "free_per_cm": [406, 405, 405, 365, 332, 188, 187, 167, 141, 141], "adsorbed_per_cm": [395, 373, 359, 350, 299, 284, 261, 235, 200, 196, 190, 181, 178, 170, 166, 154, 131, 115, 112], "change_of_zero_point_energy_on_adsorption_eV": 0.01}, "other_relaxed_structures": [{"binding": "Its Ta is bonded to 1 O of the surface; 1 of its Cl is bonded to 2 Y of the surface; 1 of its Cl is bonded to 1 Y of the surface.", "closest_bonds": ["adsorbate Ta (which had bonds to 5 Cl) to surface O (which had bonds to 3 Y), 1.88 Å", "adsorbate Cl (which had bonds to 1 Ta) to surface Y (which had bonds to 5 O), 2.90 Å"], "energy_from_the_same_zero_eV": -3.97}, {"binding": "It is split into Cl4Ta (bonded to the surface's O and Y) and Cl (bonded to the surface's Y). Within the adsorbate 1 Ta–Cl bond opened.", "energy_from_the_same_zero_eV": -3.71}], "structure": {"about": "In Å, from the slab's nearest atom, with z along the outward normal.", "cell_ang": [[14.966, 0.0, 0.0], [-7.483, 12.961, 0.0], [0.0, 0.0, 29.0]], "adsorbate": ["Ta 0.36 0.46 1.78", "Cl 1.39 2.77 1.00", "Cl -0.37 -1.53 2.58", "Cl 0.87 1.26 3.92", "Cl -1.70 1.71 1.77", "Cl 2.67 -0.19 1.38"], "nearest_atoms_of_the_slab": ["O 0.00 0.00 0.00", "Y 1.71 1.06 -1.31", "Y -1.96 1.10 -1.08", "O -0.14 2.40 -1.57", "Y 0.05 4.66 -1.23", "O 2.14 -1.05 -1.81", "Y 3.74 -2.46 -0.87", "O 3.62 1.98 -1.54", "O 1.87 -3.29 -0.06", "O -1.68 -2.95 -0.41", "O -3.70 -0.16 -0.55", "O 2.20 5.38 -1.44", "Y 4.08 4.19 -1.28", "Y 0.29 -2.31 -1.13"]}}, "orbital_levels_from_the_vacuum_eV": {"about": "A thin slab's edges differ from a thick crystal's, and may be those of either face. An empty level within 1.2 eV of the vacuum is left out.", "r²SCAN+rVV10": {"clean_slab_over_the_whole_zone": {"highest_filled": -5.7, "lowest_empty": -2.19}, "free_adsorbate": {"highest_filled": -8.12, "lowest_empty": -4.33}, "with_the_adsorbate_on_the_mesh": {"highest_filled": -6.36, "lowest_empty": -4.56, "shares_of_those_on_the_adsorbate": [0.0, 0.97]}}, "HSE06": {"clean_slab_over_the_whole_zone": {"highest_filled": -6.37, "lowest_empty": -1.99}, "free_adsorbate": {"highest_filled": -8.75, "lowest_empty": -4.07}, "with_the_adsorbate_on_the_mesh": {"highest_filled": -7.04, "lowest_empty": -4.25, "shares_of_those_on_the_adsorbate": [0.0, 0.97]}}}, "runs_below": "They are those on the slab with its adsorbate, and any that ran out of memory. The references' had like inputs, and are left out with their warnings. The first steps were stopped after six on purpose, which the DFT code can call a failure.", "run_times": ["relaxations with a learned potential, and not DFT (126 atoms): 27 s on one shared H100.", "search for poses with the learned potential PET-MAD-S 1.6.0 and D3 (126 atoms): 1,051 s on 16 vCPUs (Intel Xeon).", "r²SCAN+rVV10 first steps from several poses in the DFT code, 2 runs (126 atoms): 670 to 962 s each on 8 vCPUs (AMD EPYC, Intel Xeon).", "r²SCAN+rVV10 relaxation, 3 runs (126 atoms): 54 to 192 s each on 8 vCPUs (AMD EPYC).", "r²SCAN+rVV10 forces at displaced structures, for vibrations, in the DFT code (126 atoms): 3,212 s on 8 vCPUs (AMD EPYC).", "r²SCAN+rVV10 single point, 3 runs (126 atoms): 263 to 297 s each on 16 vCPUs (AMD EPYC, Intel Xeon).", "rev-vdW-DF2 and RPBE single points (126 atoms): 122 s on 8 vCPUs (Intel Xeon).", "HSE06 single point (126 atoms): 1,364 s on 8 vCPUs (Intel Xeon).", "run in the DFT code that needed more memory: 985 s on 8 vCPUs (AMD EPYC).", "ωB97M-V single point (126 atoms): 3,604 s on 16 vCPUs (Intel Xeon)."]}